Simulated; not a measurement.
{"formula": "Sr5ZnGa6S15", "space_group": "Ama2", "property": "electric field gradients and quadrupole couplings", "method": {"name": "r²SCAN", "program": "dft", "known_error": "In our tests on 74 crystals, 83 quadrupole couplings of various elements lay typically 10% from the measured ones, and within 25% four times in five, though small ones can be far off."}, "notes": ["The gradients are for atoms at rest. Vzz is the tensor's principal value of largest size. A coupling is the size of eQVzz/h, for the isotope's tabulated quadrupole moment Q (Stone, IAEA, INDC(NDS)-0833, 2021). A site's number counts its element's sites in the structure's order.", "The remaining notes are on the crystal's structure and ground state.", "The gap in r²SCAN is typically 20 to 30% too narrow, by our tests."], "caution": "Some of these results are doubtful; see the notes after them.", "structure": {"cell": {"a": 22.425, "b": 18.333, "c": 6.209}, "sites": [["Sr", "4b", 0.25, 0.1507, 0], ["Sr", "8c", 0.111, 0.365, 0.0829], ["Sr", "8c", 0.112, 0.1484, 0.533], ["Zn", "4a", 0, 0, 0.0684], ["Ga", "4b", 0.25, 0.3055, 0.4685], ["Ga", "4b", 0.25, 0.4682, 0.1266], ["Ga", "8c", 0.0285, 0.1937, 0.0105], ["Ga", "8c", 0.1597, 0.4657, 0.6057], ["S", "4b", 0.25, 0.0058, 0.2698], ["S", "4b", 0.25, 0.1835, 0.5057], ["S", "4b", 0.25, 0.3449, 0.1094], ["S", "8c", 0.0014, 0.0962, 0.8228], ["S", "8c", 0.0051, 0.3039, 0.8559], ["S", "8c", 0.0834, 0.0027, 0.3034], ["S", "8c", 0.1289, 0.2013, 0.0522], ["S", "8c", 0.1582, 0.3428, 0.5858], ["S", "8c", 0.1677, 0.018, 0.7752]], "relaxed_in": "r²SCAN", "starting_structure": "a calculated one from the Open Quantum Materials Database"}, "values": {"sites": {"Sr1": {"Vzz_1e21_V_per_m2": 5.83, "asymmetry": 0.86, "isotope": "87Sr", "quadrupole_coupling_size_MHz": 43.0, "highest_NQR_line_MHz": 6.71}, "Sr2": {"Vzz_1e21_V_per_m2": -3.89, "asymmetry": 0.66, "isotope": "87Sr", "quadrupole_coupling_size_MHz": 28.7, "highest_NQR_line_MHz": 4.6}, "Sr3": {"Vzz_1e21_V_per_m2": 4.5, "asymmetry": 0.61, "isotope": "87Sr", "quadrupole_coupling_size_MHz": 33.2, "highest_NQR_line_MHz": 5.36}, "Zn": {"Vzz_1e21_V_per_m2": 1.24, "asymmetry": 0.12, "isotope": "67Zn", "quadrupole_coupling_size_MHz": 3.67, "highest_NQR_line_MHz": 1.1}, "Ga1": {"Vzz_1e21_V_per_m2": 5.25, "asymmetry": 0.16, "Vzz_axis": "at 82° to its shortest bond (to S)", "isotope": "69Ga", "quadrupole_coupling_size_MHz": 21.7, "highest_NQR_line_MHz": 10.9}, "Ga2": {"Vzz_1e21_V_per_m2": 4.66, "asymmetry": 0.08, "Vzz_axis": "towards a neighbouring S", "isotope": "69Ga", "quadrupole_coupling_size_MHz": 19.3, "highest_NQR_line_MHz": 9.65}, "Ga3": {"Vzz_1e21_V_per_m2": -4.53, "asymmetry": 0.45, "Vzz_axis": "towards a neighbouring S", "isotope": "69Ga", "quadrupole_coupling_size_MHz": 18.7, "highest_NQR_line_MHz": 9.67}, "Ga4": {"Vzz_1e21_V_per_m2": 7.34, "asymmetry": 0.65, "Vzz_axis": "at 80° to its shortest bond (to S)", "isotope": "69Ga", "quadrupole_coupling_size_MHz": 30.4, "highest_NQR_line_MHz": 16.2}, "S1": {"Vzz_1e21_V_per_m2": -8.72, "asymmetry": 0.02, "isotope": "33S", "quadrupole_coupling_size_MHz": 14.6, "highest_NQR_line_MHz": 7.32}, "S2": {"Vzz_1e21_V_per_m2": 9.13, "asymmetry": 0.1, "isotope": "33S", "quadrupole_coupling_size_MHz": 15.3, "highest_NQR_line_MHz": 7.67}, "S3": {"Vzz_1e21_V_per_m2": 9.54, "asymmetry": 0.99, "isotope": "33S", "quadrupole_coupling_size_MHz": 16.0, "highest_NQR_line_MHz": 9.22}, "S4": {"Vzz_1e21_V_per_m2": 9.12, "asymmetry": 0.7, "isotope": "33S", "quadrupole_coupling_size_MHz": 15.3, "highest_NQR_line_MHz": 8.25}, "S5": {"Vzz_1e21_V_per_m2": 9.61, "asymmetry": 0.79, "isotope": "33S", "quadrupole_coupling_size_MHz": 16.1, "highest_NQR_line_MHz": 8.86}, "S6": {"Vzz_1e21_V_per_m2": 10.6, "asymmetry": 0.65, "isotope": "33S", "quadrupole_coupling_size_MHz": 17.8, "highest_NQR_line_MHz": 9.51}, "S7": {"Vzz_1e21_V_per_m2": 7.67, "asymmetry": 0.38, "isotope": "33S", "quadrupole_coupling_size_MHz": 12.9, "highest_NQR_line_MHz": 6.6}, "S8": {"Vzz_1e21_V_per_m2": -9.84, "asymmetry": 0.6, "isotope": "33S", "quadrupole_coupling_size_MHz": 16.5, "highest_NQR_line_MHz": 8.75}, "S9": {"Vzz_1e21_V_per_m2": -9.26, "asymmetry": 0.8, "isotope": "33S", "quadrupole_coupling_size_MHz": 15.5, "highest_NQR_line_MHz": 8.56}}}, "ground_state": {"method": "r²SCAN", "program": "dft", "energy_above_hull_meV_per_atom": 28, "magnetic_order": "none"}, "notes_on_the_results": {"notes": ["By Löwdin's projections, Ga1's p orbital along the axis of Vzz holds 0.53 electrons, and the two across it 0.58 each on average; Ga2's p orbital along the axis of Vzz holds 0.53 electrons, and the two across it 0.60 each on average; Ga4's p orbital along the axis of Vzz holds 0.54 electrons, and the two across it 0.59 each on average. These counts move charge from anions to cations, so they compare only between sites with like neighbours, and to about 0.03 electron. In our tests an imbalance of under 0.2 electron followed the gradient poorly.", "Where the asymmetry is near 1, Vzz's sign and axis say little."]}, "run_times": {"this_property": ["r²SCAN single point with electric field gradients (54 atoms, 40 k-points): 97 s on 16 vCPUs (Intel Xeon).", "r²SCAN single point (54 atoms, 40 k-points): 1.8 min on 16 vCPUs (Intel Xeon).", "Together these used 55 vCPU-minutes."]}}